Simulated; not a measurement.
{"material": "amorphous Al₀.₈Ta₀.₂O₁.₇ on GaN", "family": "amorphous insulators on GaN and silicon carbide", "design": {"channel": "GaN", "host": "Al", "guest": "Ta", "share": 0.2, "nitrogen": 0}, "what": "one periodic stack of amorphous Al₀.₈Ta₀.₂O₁.₇ and GaN(0001), with two interfaces", "formula": "Al37Ga120Ta9H18N120O87", "method": "Quenched from the melt with the learned potential PET-MAD, and partly relaxed in r²SCAN with the channel's inner planes held. The barriers use this stack's line-up, HSE06 edges for the channel, and dielectric-dependent PBE0 edges for the vibrating glass. The channel is two mirrored halves, whose backs are capped with hydrogen and face each other across a gap.", "check_against_measurements": {"summary": "Barriers for holes were compared with 18 photoemission values from three groups, mostly of simple oxides on GaN. A change of insulator within one group's values was 0.63 eV off, against 1.03 eV for predicting no change, but among the metal oxides alone it was hardly better than predicting no change. Barriers for electrons failed the same check (1.6 eV off, no better than no change), and oxynitrides, the interface's own dipole and the other properties are unchecked.", "properties": {"barrier for holes": {"bar": "missed, with an error in a change of 0.63 eV, where 0.5 was allowed and predicting no change gives 1.03", "least_change_taken_as_resolved": "0.65 eV"}}, "failed": {"barrier for electrons": "an error in a change of 1.63 eV, against a bar of 0.50 and 1.60 for predicting no change"}}, "known_limit": "Against 12 measured cases on GaN and SiC, ten of this method's conduction edges were within about 0.8 eV, as often high as low. MgO's was about 3 eV too low, and that of an oxide of Al and Ti 1.5 eV too high. So a change in the barrier for electrons between insulators was no better than predicting none.", "caveats": ["By our own rule, a cell is partly crystallised if its cations' strongest Bragg peak is over half a perfect crystal's. Glassy ones have 0.15 to 0.4 of it, and some lie between.", "The hybrid's gaps of these glasses can miss those of real films by about 2 eV either way. Silica's is 9.9 eV against a measured 8.9 (Afanas'ev and Stesmans, 2000), and MgO's barriers on GaN are 2.3 eV for holes and 0.1 for electrons, against a measured 1.2 and 2.8 (Supardan and colleagues, 2019)."], "against_photoemission": "This very pair wasn't compared. In the check's Al₂O₃ on GaN, the insulator's conduction edge over the channel's valence edge is 0.13 eV above the median of 3 series of measurements (whose values span 0.8 eV), and the barrier for holes is within 0.1 eV of the median of 2 series of measurements (whose values span 0.8 eV). This design may miss by another amount.", "quench_ps": 13.8, "partly_crystallised": false, "strongest_bragg_peak_of_the_cations": 0.353, "barriers_ev": {"electrons": 3.145, "holes": 0.801}, "r2scan_gap_at_one_k_point_ev": 1.511, "largest_force_left_ev_angstrom": 0.107, "structure_from_learned_potential": {"lattice_angstrom": [[9.567, 5.524, 0.0], [-9.567, 5.524, 0.0], [0.0, 0.0, 47.615]], "sites_fractional": [["Ga", 0.0014, 0.5058, 0.5898], ["Ga", 0.1637, 0.8294, 0.5916], ["Ga", 0.9957, 0.0023, 0.5881], ["Ga", 0.1631, 0.3365, 0.5922], ["Ga", 0.3323, 0.6682, 0.5868], ["Ga", 0.3325, 0.1683, 0.5835], ["Ga", 0.4991, 0.5025, 0.5876], ["Ga", 0.6631, 0.8327, 0.586], ["Ga", 0.5016, 0.9996, 0.5884], ["Ga", 0.6603, 0.326, 0.5925], ["Ga", 0.8273, 0.6733, 0.5942], ["Ga", 0.8376, 0.176, 0.5875], ["N", 0.1653, 0.6693, 0.5748], ["N", 0.3308, 0.9988, 0.5774], ["N", 0.1658, 0.1696, 0.5765], ["N", 0.3304, 0.4987, 0.5761], ["N", 0.4971, 0.8341, 0.5736], ["N", 0.5, 0.3333, 0.5756], ["N", 0.6675, 0.6664, 0.5747], ["N", 0.8301, 0.0045, 0.5746], ["N", 0.6651, 0.1673, 0.575], ["N", 0.8273, 0.502, 0.58], ["N", 0.9979, 0.8324, 0.5779], ["N", 0.0027, 0.3409, 0.5748], ["Ga", 0.166, 0.6666, 0.5345], ["Ga", 0.3327, 0.9979, 0.5347], ["Ga", 0.1653, 0.1677, 0.5345], ["Ga", 0.3323, 0.4992, 0.5349], ["Ga", 0.4997, 0.8334, 0.5336], ["Ga", 0.502, 0.3344, 0.5343], ["Ga", 0.668, 0.6665, 0.5344], ["Ga", 0.8326, 0.001, 0.5341], ["Ga", 0.6668, 0.1672, 0.5347], ["Ga", 0.8322, 0.5006, 0.5367], ["Ga", 0.9991, 0.8318, 0.5359], ["Ga", 0.0009, 0.3349, 0.5346], ["N", 0.0, 0.5, 0.5213], ["N", 0.1667, 0.8333, 0.5213], ["N", 0.0, 0.0, 0.5213], ["N", 0.1667, 0.3333, 0.5213], ["N", 0.3333, 0.6667, 0.5213], ["N", 0.3333, 0.1667, 0.5213], ["N", 0.5, 0.5, 0.5213], ["N", 0.6667, 0.8333, 0.5213], ["N", 0.5, 0.0, 0.5213], ["N", 0.6667, 0.3333, 0.5213], ["N", 0.8333, 0.6667, 0.5213], ["N", 0.8333, 0.1667, 0.5213], ["Ga", 0.0, 0.5, 0.4802], ["Ga", 0.1667, 0.8333, 0.4802], ["Ga", 0.0, 0.0, 0.4802], ["Ga", 0.1667, 0.3333, 0.4802], ["Ga", 0.3333, 0.6667, 0.4802], ["Ga", 0.3333, 0.1667, 0.4802], ["Ga", 0.5, 0.5, 0.4802], ["Ga", 0.6667, 0.8333, 0.4802], ["Ga", 0.5, 0.0, 0.4802], ["Ga", 0.6667, 0.3333, 0.4802], ["Ga", 0.8333, 0.6667, 0.4802], ["Ga", 0.8333, 0.1667, 0.4802], ["N", 0.1667, 0.6667, 0.4667], ["N", 0.3333, 1.0, 0.4667], ["N", 0.1667, 0.1667, 0.4667], ["N", 0.3333, 0.5, 0.4667], ["N", 0.5, 0.8333, 0.4667], ["N", 0.5, 0.3333, 0.4667], ["N", 0.6667, 0.6667, 0.4667], ["N", 0.8333, 1.0, 0.4667], ["N", 0.6667, 0.1667, 0.4667], ["N", 0.8333, 0.5, 0.4667], ["N", 0.0, 0.8333, 0.4667], ["N", 1.0, 0.3333, 0.4667], ["Ga", 0.1667, 0.6667, 0.4256], ["Ga", 0.3333, 1.0, 0.4256], ["Ga", 0.1667, 0.1667, 0.4256], ["Ga", 0.3333, 0.5, 0.4256], ["Ga", 0.5, 0.8333, 0.4256], ["Ga", 0.5, 0.3333, 0.4256], ["Ga", 0.6667, 0.6667, 0.4256], ["Ga", 0.8333, 1.0, 0.4256], ["Ga", 0.6667, 0.1667, 0.4256], ["Ga", 0.8333, 0.5, 0.4256], ["Ga", 0.0, 0.8333, 0.4256], ["Ga", 1.0, 0.3333, 0.4256], ["N", 0.0, 0.5, 0.4122], ["N", 0.1667, 0.8333, 0.4122], ["N", 0.0, 0.0, 0.4122], ["N", 0.1667, 0.3333, 0.4122], ["N", 0.3333, 0.6667, 0.4122], ["N", 0.3333, 0.1667, 0.4122], ["N", 0.5, 0.5, 0.4122], ["N", 0.6667, 0.8333, 0.4122], ["N", 0.5, 0.0, 0.4122], ["N", 0.6667, 0.3333, 0.4122], ["N", 0.8333, 0.6667, 0.4122], ["N", 0.8333, 0.1667, 0.4122], ["Ga", 0.0, 0.5, 0.3711], ["Ga", 0.1667, 0.8333, 0.3711], ["Ga", 0.0, 0.0, 0.3711], ["Ga", 0.1667, 0.3333, 0.3711], ["Ga", 0.3333, 0.6667, 0.3711], ["Ga", 0.3333, 0.1667, 0.3711], ["Ga", 0.5, 0.5, 0.3711], ["Ga", 0.6667, 0.8333, 0.3711], ["Ga", 0.5, 0.0, 0.3711], ["Ga", 0.6667, 0.3333, 0.3711], ["Ga", 0.8333, 0.6667, 0.3711], ["Ga", 0.8333, 0.1667, 0.3711], ["N", 0.1667, 0.6667, 0.3576], ["N", 0.3333, 1.0, 0.3576], ["N", 0.1667, 0.1667, 0.3576], ["N", 0.3333, 0.5, 0.3576], ["N", 0.5, 0.8333, 0.3576], ["N", 0.5, 0.3333, 0.3576], ["N", 0.6667, 0.6667, 0.3576], ["N", 0.8333, 1.0, 0.3576], ["N", 0.6667, 0.1667, 0.3576], ["N", 0.8333, 0.5, 0.3576], ["N", 0.0, 0.8333, 0.3576], ["N", 1.0, 0.3333, 0.3576], ["H", 0.3333, 1.0, 0.3362], ["H", 0.1667, 0.1667, 0.3362], ["H", 0.3333, 0.5, 0.3362], ["H", 0.5, 0.8333, 0.3362], ["H", 0.6667, 0.6667, 0.3362], ["H", 0.6667, 0.1667, 0.3362], ["H", 0.8333, 0.5, 0.3362], ["H", 0.0, 0.8333, 0.3362], ["H", 1.0, 0.3333, 0.3362], ["Ga", 0.0098, 0.5017, 0.0009], ["Ga", 0.1703, 0.8318, 0.0019], ["Ga", 0.0085, 0.9989, 0.0016], ["Ga", 0.1697, 0.3303, 0.0008], ["Ga", 0.3394, 0.6701, 0.0018], ["Ga", 0.3416, 0.1716, 0.998], ["Ga", 0.5101, 0.4966, 0.9981], ["Ga", 0.6683, 0.8297, 0.0007], ["Ga", 0.5132, 0.0049, 0.0012], ["Ga", 0.6704, 0.331, 0.0004], ["Ga", 0.8386, 0.6705, 0.0023], ["Ga", 0.8378, 0.1708, 0.9998], ["N", 0.1724, 0.6672, 0.0152], ["N", 0.3407, 0.0029, 0.0113], ["N", 0.1746, 0.1674, 0.014], ["N", 0.3408, 0.4997, 0.0111], ["N", 0.5061, 0.8351, 0.0148], ["N", 0.5047, 0.3325, 0.0137], ["N", 0.6684, 0.6645, 0.0143], ["N", 0.8379, 0.0004, 0.0114], ["N", 0.6748, 0.1698, 0.0152], ["N", 0.8392, 0.5007, 0.012], ["N", 0.0057, 0.8334, 0.0156], ["N", 0.0053, 0.3335, 0.0143], ["Ga", 0.1671, 0.6666, 0.0555], ["Ga", 0.3347, 0.0014, 0.0539], ["Ga", 0.1683, 0.1669, 0.0547], ["Ga", 0.3349, 0.4998, 0.0538], ["Ga", 0.5009, 0.8338, 0.0552], ["Ga", 0.5002, 0.3332, 0.0544], ["Ga", 0.666, 0.6659, 0.0549], ["Ga", 0.8338, 0.0003, 0.054], ["Ga", 0.6679, 0.1673, 0.0553], ["Ga", 0.8339, 0.4996, 0.0542], ["Ga", 0.0006, 0.8334, 0.0557], ["Ga", 0.0004, 0.3331, 0.0548], ["N", 0.0, 0.5, 0.068], ["N", 0.1667, 0.8333, 0.068], ["N", 0.0, 0.0, 0.068], ["N", 0.1667, 0.3333, 0.068], ["N", 0.3333, 0.6667, 0.068], ["N", 0.3333, 0.1667, 0.068], ["N", 0.5, 0.5, 0.068], ["N", 0.6667, 0.8333, 0.068], ["N", 0.5, 0.0, 0.068], ["N", 0.6667, 0.3333, 0.068], ["N", 0.8333, 0.6667, 0.068], ["N", 0.8333, 0.1667, 0.068], ["Ga", 0.0, 0.5, 0.1091], ["Ga", 0.1667, 0.8333, 0.1091], ["Ga", 0.0, 0.0, 0.1091], ["Ga", 0.1667, 0.3333, 0.1091], ["Ga", 0.3333, 0.6667, 0.1091], ["Ga", 0.3333, 0.1667, 0.1091], ["Ga", 0.5, 0.5, 0.1091], ["Ga", 0.6667, 0.8333, 0.1091], ["Ga", 0.5, 0.0, 0.1091], ["Ga", 0.6667, 0.3333, 0.1091], ["Ga", 0.8333, 0.6667, 0.1091], ["Ga", 0.8333, 0.1667, 0.1091], ["N", 0.1667, 0.6667, 0.1225], ["N", 0.3333, 1.0, 0.1225], ["N", 0.1667, 0.1667, 0.1225], ["N", 0.3333, 0.5, 0.1225], ["N", 0.5, 0.8333, 0.1225], ["N", 0.5, 0.3333, 0.1225], ["N", 0.6667, 0.6667, 0.1225], ["N", 0.8333, 1.0, 0.1225], ["N", 0.6667, 0.1667, 0.1225], ["N", 0.8333, 0.5, 0.1225], ["N", 0.0, 0.8333, 0.1225], ["N", 1.0, 0.3333, 0.1225], ["Ga", 0.1667, 0.6667, 0.1636], ["Ga", 0.3333, 1.0, 0.1636], ["Ga", 0.1667, 0.1667, 0.1636], ["Ga", 0.3333, 0.5, 0.1636], ["Ga", 0.5, 0.8333, 0.1636], ["Ga", 0.5, 0.3333, 0.1636], ["Ga", 0.6667, 0.6667, 0.1636], ["Ga", 0.8333, 1.0, 0.1636], ["Ga", 0.6667, 0.1667, 0.1636], ["Ga", 0.8333, 0.5, 0.1636], ["Ga", 0.0, 0.8333, 0.1636], ["Ga", 1.0, 0.3333, 0.1636], ["N", 0.0, 0.5, 0.1771], ["N", 0.1667, 0.8333, 0.1771], ["N", 0.0, 0.0, 0.1771], ["N", 0.1667, 0.3333, 0.1771], ["N", 0.3333, 0.6667, 0.1771], ["N", 0.3333, 0.1667, 0.1771], ["N", 0.5, 0.5, 0.1771], ["N", 0.6667, 0.8333, 0.1771], ["N", 0.5, 0.0, 0.1771], ["N", 0.6667, 0.3333, 0.1771], ["N", 0.8333, 0.6667, 0.1771], ["N", 0.8333, 0.1667, 0.1771], ["Ga", 0.0, 0.5, 0.2182], ["Ga", 0.1667, 0.8333, 0.2182], ["Ga", 0.0, 0.0, 0.2182], ["Ga", 0.1667, 0.3333, 0.2182], ["Ga", 0.3333, 0.6667, 0.2182], ["Ga", 0.3333, 0.1667, 0.2182], ["Ga", 0.5, 0.5, 0.2182], ["Ga", 0.6667, 0.8333, 0.2182], ["Ga", 0.5, 0.0, 0.2182], ["Ga", 0.6667, 0.3333, 0.2182], ["Ga", 0.8333, 0.6667, 0.2182], ["Ga", 0.8333, 0.1667, 0.2182], ["N", 0.1667, 0.6667, 0.2316], ["N", 0.3333, 1.0, 0.2316], ["N", 0.1667, 0.1667, 0.2316], ["N", 0.3333, 0.5, 0.2316], ["N", 0.5, 0.8333, 0.2316], ["N", 0.5, 0.3333, 0.2316], ["N", 0.6667, 0.6667, 0.2316], ["N", 0.8333, 1.0, 0.2316], ["N", 0.6667, 0.1667, 0.2316], ["N", 0.8333, 0.5, 0.2316], ["N", 0.0, 0.8333, 0.2316], ["N", 1.0, 0.3333, 0.2316], ["H", 0.3333, 1.0, 0.253], ["H", 0.1667, 0.1667, 0.253], ["H", 0.3333, 0.5, 0.253], ["H", 0.5, 0.8333, 0.253], ["H", 0.6667, 0.6667, 0.253], ["H", 0.6667, 0.1667, 0.253], ["H", 0.8333, 0.5, 0.253], ["H", 0.0, 0.8333, 0.253], ["H", 1.0, 0.3333, 0.253], ["O", 0.6955, 0.3921, 0.8199], ["O", 0.0279, 0.5823, 0.7332], ["O", 0.5922, 0.7627, 0.7262], ["O", 0.9508, 0.9281, 0.6794], ["O", 0.9725, 0.3992, 0.7858], ["O", 0.3512, 0.6976, 0.6253], ["Al", 0.0758, 0.3692, 0.6968], ["O", 0.0638, 0.5062, 0.9633], ["O", 0.1161, 0.1123, 0.9141], ["O", 0.0382, 0.5233, 0.6283], ["Al", 0.7283, 0.3893, 0.8767], ["O", 0.0262, 0.809, 0.7279], ["O", 0.271, 0.7235, 0.8589], ["O", 0.0562, 0.3707, 0.7332], ["Al", 0.0164, 0.3405, 0.947], ["Ta", 0.6207, 0.5704, 0.6561], ["Al", 0.5537, 0.4943, 0.7579], ["O", 0.8061, 0.7954, 0.7621], ["Al", 0.3535, 0.795, 0.8918], ["O", 0.1734, 0.8014, 0.6296], ["O", 0.71, 0.3926, 0.9142], ["O", 0.7027, 0.6844, 0.9119], ["Al", 0.7308, 0.2473, 0.833], ["O", 0.6131, 0.2541, 0.6284], ["O", 0.508, 0.138, 0.9189], ["Al", 0.5378, 0.2553, 0.7995], ["O", 0.4997, 0.9195, 0.8666], ["Al", 0.6827, 0.6679, 0.9474], ["O", 0.5674, 0.4952, 0.9606], ["O", 0.6878, 0.4591, 0.669], ["O", 0.6375, 0.8258, 0.8235], ["O", 0.6366, 0.2798, 0.9634], ["Al", 0.682, 0.1646, 0.9427], ["O", 0.3443, 0.2111, 0.9589], ["O", 0.201, 0.7756, 0.6861], ["O", 0.9868, 0.7701, 0.9148], ["O", 0.8623, 0.3538, 0.8624], ["Ta", 0.4573, 0.741, 0.8416], ["O", 0.2147, 0.7, 0.9131], ["O", 0.9972, 0.7292, 0.8558], ["O", 0.8481, 0.2194, 0.9617], ["Al", 0.9066, 0.2537, 0.8871], ["Al", 0.7175, 0.7757, 0.7951], ["O", 0.8282, 0.7353, 0.8171], ["O", 0.7897, 0.3282, 0.7292], ["Al", 0.7679, 0.2014, 0.7015], ["O", 0.61, 0.2103, 0.8643], ["O", 0.2169, 0.3472, 0.7025], ["Al", 0.5687, 0.279, 0.6638], ["Al", 0.0094, 0.8286, 0.9478], ["O", 0.2046, 0.8986, 0.8175], ["O", 0.13, 0.7869, 0.9642], ["O", 0.4003, 0.4219, 0.7381], ["O", 0.8964, 0.8794, 0.8723], ["Al", 0.9445, 0.4209, 0.7509], ["Ta", 0.1515, 0.4727, 0.8031], ["O", 0.5108, 0.4854, 0.6253], ["O", 0.7918, 0.1199, 0.8266], ["O", 0.1305, 0.3258, 0.6291], ["O", 0.7186, 0.0588, 0.7226], ["Ta", 0.2093, 0.6818, 0.6519], ["Al", 0.5825, 0.5668, 0.8872], ["Al", 0.659, 0.3717, 0.7331], ["Al", 0.9608, 0.8587, 0.8392], ["Al", 0.6325, 0.9918, 0.8059], ["Al", 0.5744, 0.0703, 0.8892], ["O", 0.6436, 0.1791, 0.676], ["O", 0.0956, 0.3104, 0.8233], ["Al", 0.5263, 0.8385, 0.6424], ["O", 0.1551, 0.6565, 0.8088], ["O", 0.0596, 0.9948, 0.9645], ["O", 0.9371, 0.0129, 0.7296], ["O", 0.9545, 0.9994, 0.6247], ["O", 0.8012, 0.7035, 0.6336], ["Al", 0.8723, 0.6903, 0.7475], ["O", 0.2521, 0.4813, 0.7725], ["O", 0.5011, 0.6492, 0.8704], ["O", 0.5274, 0.9853, 0.6266], ["O", 0.9197, 0.2679, 0.6792], ["O", 0.3954, 0.2488, 0.6636], ["Al", 0.047, 0.0493, 0.8821], ["Al", 0.7632, 0.5601, 0.8028], ["Al", 0.2192, 0.0676, 0.826], ["O", 0.7074, 0.9412, 0.7782], ["O", 0.0214, 0.3561, 0.9122], ["O", 0.6361, 0.796, 0.6235], ["Al", 0.0438, 0.9625, 0.7116], ["O", 0.2183, 0.105, 0.71], ["Ta", 0.5325, 0.3154, 0.9313], ["O", 0.3696, 0.1933, 0.8109], ["O", 0.2762, 0.8354, 0.757], ["O", 0.022, 0.0242, 0.8203], ["O", 0.8435, 0.7223, 0.9651], ["Al", 0.2819, 0.8278, 0.7935], ["O", 0.6078, 0.1431, 0.8044], ["O", 0.4689, 0.5139, 0.6843], ["O", 0.169, 0.0351, 0.8609], ["O", 0.8723, 0.5799, 0.7747], ["O", 0.6654, 0.7444, 0.6754], ["O", 0.1303, 0.5036, 0.672], ["Ta", 0.7498, 0.9252, 0.7397], ["O", 0.4767, 0.4039, 0.905], ["Al", 0.8741, 0.7192, 0.887], ["O", 0.9691, 0.1513, 0.8696], ["Al", 0.2527, 0.4503, 0.7364], ["O", 0.6239, 0.7812, 0.962], ["Al", 0.1446, 0.7424, 0.8404], ["O", 0.5229, 0.2846, 0.7098], ["O", 0.7409, 0.1455, 0.9075], ["Al", 0.9629, 0.143, 0.832], ["Ta", 0.1968, 0.7272, 0.7244], ["O", 0.4936, 0.884, 0.9156], ["O", 0.5797, 0.008, 0.9648], ["O", 0.4229, 0.7599, 0.6727], ["O", 0.3454, 0.719, 0.9642], ["Al", 0.4895, 0.6808, 0.6963], ["Al", 0.1802, 0.6732, 0.9473], ["O", 0.1317, 0.2867, 0.9625], ["Al", 0.1698, 0.1597, 0.9469], ["O", 0.3001, 0.626, 0.7216], ["Al", 0.5101, 0.8409, 0.9489], ["O", 0.7025, 0.5503, 0.7336], ["O", 0.3372, 0.579, 0.8236], ["Ta", 0.8227, 0.895, 0.6517], ["O", 0.7263, 0.551, 0.8718], ["O", 0.7173, 0.9926, 0.6575], ["O", 0.5721, 0.3407, 0.7665], ["O", 0.4436, 0.864, 0.8078], ["Al", 0.0032, 0.3557, 0.6435], ["O", 0.8428, 0.2297, 0.6251], ["Al", 0.6795, 0.1294, 0.6425], ["Ta", 0.3539, 0.2846, 0.6996], ["O", 0.6121, 0.5825, 0.7901]]}, "structure_after_r2scan": {"lattice_angstrom": [[9.567, 5.524, 0.0], [-9.567, 5.524, 0.0], [0.0, 0.0, 47.615]], "sites_fractional": [["Ga", 0.9999, 0.5044, 0.5895], ["Ga", 0.163, 0.828, 0.5915], ["Ga", 0.9953, 0.0014, 0.5878], ["Ga", 0.1616, 0.335, 0.592], ["Ga", 0.3313, 0.6673, 0.5874], ["Ga", 0.3322, 0.1674, 0.5841], ["Ga", 0.4995, 0.5011, 0.5873], ["Ga", 0.6622, 0.8306, 0.5865], ["Ga", 0.5011, 0.9983, 0.5884], ["Ga", 0.6576, 0.3236, 0.5931], ["Ga", 0.8278, 0.6723, 0.5935], ["Ga", 0.8361, 0.1747, 0.5877], ["N", 0.1649, 0.668, 0.5748], ["N", 0.3303, 0.9976, 0.5773], ["N", 0.1655, 0.1688, 0.5763], ["N", 0.3304, 0.4982, 0.5763], ["N", 0.4966, 0.8324, 0.5738], ["N", 0.4993, 0.3314, 0.5753], ["N", 0.6675, 0.6661, 0.5745], ["N", 0.8286, 0.0029, 0.5747], ["N", 0.664, 0.1665, 0.5751], ["N", 0.8256, 0.5001, 0.5798], ["N", 0.9983, 0.8322, 0.5775], ["N", 0.001, 0.3394, 0.5746], ["Ga", 0.1661, 0.6665, 0.5346], ["Ga", 0.3327, 0.9979, 0.5349], ["Ga", 0.1655, 0.1678, 0.5346], ["Ga", 0.3322, 0.4993, 0.5352], ["Ga", 0.4997, 0.8332, 0.5339], ["Ga", 0.502, 0.334, 0.5344], ["Ga", 0.668, 0.6667, 0.5344], ["Ga", 0.8321, 0.0008, 0.5343], ["Ga", 0.6667, 0.1673, 0.5349], ["Ga", 0.8315, 0.5001, 0.5368], ["Ga", 0.9992, 0.8317, 0.5359], ["Ga", 0.0006, 0.3347, 0.5347], ["N", 0.0, 0.5, 0.5213], ["N", 0.1667, 0.8333, 0.5213], ["N", 0.0, 0.0, 0.5213], ["N", 0.1667, 0.3333, 0.5213], ["N", 0.3333, 0.6667, 0.5213], ["N", 0.3333, 0.1667, 0.5213], ["N", 0.5, 0.5, 0.5213], ["N", 0.6667, 0.8333, 0.5213], ["N", 0.5, 0.0, 0.5213], ["N", 0.6667, 0.3333, 0.5213], ["N", 0.8333, 0.6667, 0.5213], ["N", 0.8333, 0.1667, 0.5213], ["Ga", 0.0, 0.5, 0.4802], ["Ga", 0.1667, 0.8333, 0.4802], ["Ga", 0.0, 0.0, 0.4802], ["Ga", 0.1667, 0.3333, 0.4802], ["Ga", 0.3333, 0.6667, 0.4802], ["Ga", 0.3333, 0.1667, 0.4802], ["Ga", 0.5, 0.5, 0.4802], ["Ga", 0.6667, 0.8333, 0.4802], ["Ga", 0.5, 0.0, 0.4802], ["Ga", 0.6667, 0.3333, 0.4802], ["Ga", 0.8333, 0.6667, 0.4802], ["Ga", 0.8333, 0.1667, 0.4802], ["N", 0.1667, 0.6667, 0.4667], ["N", 0.3333, 1.0, 0.4667], ["N", 0.1667, 0.1667, 0.4667], ["N", 0.3333, 0.5, 0.4667], ["N", 0.5, 0.8333, 0.4667], ["N", 0.5, 0.3333, 0.4667], ["N", 0.6667, 0.6667, 0.4667], ["N", 0.8333, 1.0, 0.4667], ["N", 0.6667, 0.1667, 0.4667], ["N", 0.8333, 0.5, 0.4667], ["N", 0.0, 0.8333, 0.4667], ["N", 1.0, 0.3333, 0.4667], ["Ga", 0.1667, 0.6667, 0.4256], ["Ga", 0.3333, 1.0, 0.4256], ["Ga", 0.1667, 0.1667, 0.4256], ["Ga", 0.3333, 0.5, 0.4256], ["Ga", 0.5, 0.8333, 0.4256], ["Ga", 0.5, 0.3333, 0.4256], ["Ga", 0.6667, 0.6667, 0.4256], ["Ga", 0.8333, 1.0, 0.4256], ["Ga", 0.6667, 0.1667, 0.4256], ["Ga", 0.8333, 0.5, 0.4256], ["Ga", 0.0, 0.8333, 0.4256], ["Ga", 1.0, 0.3333, 0.4256], ["N", 0.0, 0.5, 0.4122], ["N", 0.1667, 0.8333, 0.4122], ["N", 0.0, 0.0, 0.4122], ["N", 0.1667, 0.3333, 0.4122], ["N", 0.3333, 0.6667, 0.4122], ["N", 0.3333, 0.1667, 0.4122], ["N", 0.5, 0.5, 0.4122], ["N", 0.6667, 0.8333, 0.4122], ["N", 0.5, 0.0, 0.4122], ["N", 0.6667, 0.3333, 0.4122], ["N", 0.8333, 0.6667, 0.4122], ["N", 0.8333, 0.1667, 0.4122], ["Ga", 0.0, 0.5, 0.3711], ["Ga", 0.1667, 0.8333, 0.3711], ["Ga", 0.0, 0.0, 0.3711], ["Ga", 0.1667, 0.3333, 0.3711], ["Ga", 0.3333, 0.6667, 0.3711], ["Ga", 0.3333, 0.1667, 0.3711], ["Ga", 0.5, 0.5, 0.3711], ["Ga", 0.6667, 0.8333, 0.3711], ["Ga", 0.5, 0.0, 0.3711], ["Ga", 0.6667, 0.3333, 0.3711], ["Ga", 0.8333, 0.6667, 0.3711], ["Ga", 0.8333, 0.1667, 0.3711], ["N", 0.1667, 0.6667, 0.3576], ["N", 0.3333, 1.0, 0.3576], ["N", 0.1667, 0.1667, 0.3576], ["N", 0.3333, 0.5, 0.3576], ["N", 0.5, 0.8333, 0.3576], ["N", 0.5, 0.3333, 0.3576], ["N", 0.6667, 0.6667, 0.3576], ["N", 0.8333, 1.0, 0.3576], ["N", 0.6667, 0.1667, 0.3576], ["N", 0.8333, 0.5, 0.3576], ["N", 0.0, 0.8333, 0.3576], ["N", 1.0, 0.3333, 0.3576], ["H", 0.3333, 1.0, 0.3362], ["H", 0.1667, 0.1667, 0.3362], ["H", 0.3333, 0.5, 0.3362], ["H", 0.5, 0.8333, 0.3362], ["H", 0.6667, 0.6667, 0.3362], ["H", 0.6667, 0.1667, 0.3362], ["H", 0.8333, 0.5, 0.3362], ["H", 0.0, 0.8333, 0.3362], ["H", 1.0, 0.3333, 0.3362], ["Ga", 0.0065, 0.501, 0.0009], ["Ga", 0.1667, 0.8311, 0.0014], ["Ga", 0.005, 0.9981, 0.0012], ["Ga", 0.1658, 0.3298, 0.0003], ["Ga", 0.3364, 0.67, 0.0015], ["Ga", 0.3374, 0.1714, 0.9977], ["Ga", 0.5063, 0.4964, 0.9981], ["Ga", 0.6647, 0.8296, 0.0002], ["Ga", 0.5097, 0.0047, 0.0011], ["Ga", 0.6668, 0.3305, 0.0002], ["Ga", 0.8349, 0.67, 0.0019], ["Ga", 0.8343, 0.1705, 0.9996], ["N", 0.1695, 0.667, 0.0151], ["N", 0.3373, 0.0024, 0.0112], ["N", 0.1709, 0.1669, 0.0139], ["N", 0.3372, 0.4993, 0.0111], ["N", 0.5034, 0.835, 0.0147], ["N", 0.5015, 0.3321, 0.0136], ["N", 0.6654, 0.6649, 0.0142], ["N", 0.8348, 0.0, 0.0113], ["N", 0.6718, 0.1695, 0.0151], ["N", 0.8362, 0.5005, 0.012], ["N", 0.0026, 0.8329, 0.0154], ["N", 0.0023, 0.333, 0.0142], ["Ga", 0.1669, 0.6667, 0.0553], ["Ga", 0.3341, 0.0012, 0.0537], ["Ga", 0.1679, 0.167, 0.0545], ["Ga", 0.3343, 0.4996, 0.0536], ["Ga", 0.5007, 0.8338, 0.055], ["Ga", 0.4998, 0.3331, 0.0542], ["Ga", 0.6657, 0.6661, 0.0547], ["Ga", 0.8333, 0.0002, 0.0538], ["Ga", 0.6676, 0.1673, 0.0551], ["Ga", 0.8336, 0.4997, 0.0541], ["Ga", 0.0003, 0.8333, 0.0554], ["Ga", 0.0002, 0.333, 0.0547], ["N", 0.0, 0.5, 0.068], ["N", 0.1667, 0.8333, 0.068], ["N", 0.0, 0.0, 0.068], ["N", 0.1667, 0.3333, 0.068], ["N", 0.3333, 0.6667, 0.068], ["N", 0.3333, 0.1667, 0.068], ["N", 0.5, 0.5, 0.068], ["N", 0.6667, 0.8333, 0.068], ["N", 0.5, 0.0, 0.068], ["N", 0.6667, 0.3333, 0.068], ["N", 0.8333, 0.6667, 0.068], ["N", 0.8333, 0.1667, 0.068], ["Ga", 0.0, 0.5, 0.1091], ["Ga", 0.1667, 0.8333, 0.1091], ["Ga", 0.0, 0.0, 0.1091], ["Ga", 0.1667, 0.3333, 0.1091], ["Ga", 0.3333, 0.6667, 0.1091], ["Ga", 0.3333, 0.1667, 0.1091], ["Ga", 0.5, 0.5, 0.1091], ["Ga", 0.6667, 0.8333, 0.1091], ["Ga", 0.5, 0.0, 0.1091], ["Ga", 0.6667, 0.3333, 0.1091], ["Ga", 0.8333, 0.6667, 0.1091], ["Ga", 0.8333, 0.1667, 0.1091], ["N", 0.1667, 0.6667, 0.1225], ["N", 0.3333, 1.0, 0.1225], ["N", 0.1667, 0.1667, 0.1225], ["N", 0.3333, 0.5, 0.1225], ["N", 0.5, 0.8333, 0.1225], ["N", 0.5, 0.3333, 0.1225], ["N", 0.6667, 0.6667, 0.1225], ["N", 0.8333, 1.0, 0.1225], ["N", 0.6667, 0.1667, 0.1225], ["N", 0.8333, 0.5, 0.1225], ["N", 0.0, 0.8333, 0.1225], ["N", 1.0, 0.3333, 0.1225], ["Ga", 0.1667, 0.6667, 0.1636], ["Ga", 0.3333, 1.0, 0.1636], ["Ga", 0.1667, 0.1667, 0.1636], ["Ga", 0.3333, 0.5, 0.1636], ["Ga", 0.5, 0.8333, 0.1636], ["Ga", 0.5, 0.3333, 0.1636], ["Ga", 0.6667, 0.6667, 0.1636], ["Ga", 0.8333, 1.0, 0.1636], ["Ga", 0.6667, 0.1667, 0.1636], ["Ga", 0.8333, 0.5, 0.1636], ["Ga", 0.0, 0.8333, 0.1636], ["Ga", 1.0, 0.3333, 0.1636], ["N", 0.0, 0.5, 0.1771], ["N", 0.1667, 0.8333, 0.1771], ["N", 0.0, 0.0, 0.1771], ["N", 0.1667, 0.3333, 0.1771], ["N", 0.3333, 0.6667, 0.1771], ["N", 0.3333, 0.1667, 0.1771], ["N", 0.5, 0.5, 0.1771], ["N", 0.6667, 0.8333, 0.1771], ["N", 0.5, 0.0, 0.1771], ["N", 0.6667, 0.3333, 0.1771], ["N", 0.8333, 0.6667, 0.1771], ["N", 0.8333, 0.1667, 0.1771], ["Ga", 0.0, 0.5, 0.2182], ["Ga", 0.1667, 0.8333, 0.2182], ["Ga", 0.0, 0.0, 0.2182], ["Ga", 0.1667, 0.3333, 0.2182], ["Ga", 0.3333, 0.6667, 0.2182], ["Ga", 0.3333, 0.1667, 0.2182], ["Ga", 0.5, 0.5, 0.2182], ["Ga", 0.6667, 0.8333, 0.2182], ["Ga", 0.5, 0.0, 0.2182], ["Ga", 0.6667, 0.3333, 0.2182], ["Ga", 0.8333, 0.6667, 0.2182], ["Ga", 0.8333, 0.1667, 0.2182], ["N", 0.1667, 0.6667, 0.2316], ["N", 0.3333, 1.0, 0.2316], ["N", 0.1667, 0.1667, 0.2316], ["N", 0.3333, 0.5, 0.2316], ["N", 0.5, 0.8333, 0.2316], ["N", 0.5, 0.3333, 0.2316], ["N", 0.6667, 0.6667, 0.2316], ["N", 0.8333, 1.0, 0.2316], ["N", 0.6667, 0.1667, 0.2316], ["N", 0.8333, 0.5, 0.2316], ["N", 0.0, 0.8333, 0.2316], ["N", 1.0, 0.3333, 0.2316], ["H", 0.3333, 1.0, 0.253], ["H", 0.1667, 0.1667, 0.253], ["H", 0.3333, 0.5, 0.253], ["H", 0.5, 0.8333, 0.253], ["H", 0.6667, 0.6667, 0.253], ["H", 0.6667, 0.1667, 0.253], ["H", 0.8333, 0.5, 0.253], ["H", 0.0, 0.8333, 0.253], ["H", 1.0, 0.3333, 0.253], ["O", 0.6735, 0.3885, 0.8206], ["O", 0.9956, 0.5751, 0.7347], ["O", 0.5854, 0.7532, 0.7264], ["O", 0.958, 0.9363, 0.6791], ["O", 0.9591, 0.3947, 0.7852], ["O", 0.3494, 0.6977, 0.6258], ["Al", 0.0688, 0.3678, 0.6967], ["O", 0.057, 0.504, 0.9632], ["O", 0.1036, 0.1132, 0.9138], ["O", 0.0339, 0.5221, 0.6279], ["Al", 0.7103, 0.3869, 0.8763], ["O", 0.0169, 0.8096, 0.7283], ["O", 0.2525, 0.7213, 0.8588], ["O", 0.0447, 0.362, 0.7326], ["Al", 0.008, 0.3386, 0.9465], ["Ta", 0.6315, 0.569, 0.6548], ["Al", 0.5472, 0.4961, 0.758], ["O", 0.7966, 0.795, 0.7631], ["Al", 0.3395, 0.7912, 0.8915], ["O", 0.1716, 0.7994, 0.6293], ["O", 0.6981, 0.393, 0.9139], ["O", 0.6883, 0.6816, 0.9116], ["Al", 0.7101, 0.2427, 0.8333], ["O", 0.6066, 0.249, 0.6288], ["O", 0.4926, 0.1379, 0.9191], ["Al", 0.5187, 0.2534, 0.7997], ["O", 0.4814, 0.9179, 0.8665], ["Al", 0.6741, 0.668, 0.9472], ["O", 0.5578, 0.4966, 0.9604], ["O", 0.6939, 0.455, 0.6677], ["O", 0.6195, 0.8269, 0.8235], ["O", 0.6313, 0.282, 0.9631], ["Al", 0.6741, 0.1658, 0.9429], ["O", 0.3343, 0.2092, 0.959], ["O", 0.1917, 0.7668, 0.6862], ["O", 0.9722, 0.7659, 0.9145], ["O", 0.8441, 0.3517, 0.8622], ["Ta", 0.4401, 0.7397, 0.8416], ["O", 0.2045, 0.6911, 0.9131], ["O", 0.9777, 0.7255, 0.8559], ["O", 0.8407, 0.2177, 0.9616], ["Al", 0.8897, 0.2531, 0.887], ["Al", 0.7025, 0.7758, 0.7958], ["O", 0.8058, 0.7363, 0.8194], ["O", 0.7755, 0.3166, 0.7296], ["Al", 0.759, 0.1936, 0.7019], ["O", 0.5921, 0.2065, 0.8648], ["O", 0.2168, 0.3567, 0.7014], ["Al", 0.5619, 0.2745, 0.6656], ["Al", 0.0005, 0.8253, 0.9473], ["O", 0.1819, 0.8936, 0.8174], ["O", 0.1225, 0.7849, 0.9638], ["O", 0.3976, 0.4314, 0.7369], ["O", 0.8785, 0.8775, 0.8732], ["Al", 0.9343, 0.4096, 0.75], ["Ta", 0.1357, 0.4673, 0.8035], ["O", 0.5211, 0.4814, 0.6242], ["O", 0.773, 0.1181, 0.8264], ["O", 0.126, 0.3243, 0.6286], ["O", 0.7038, 0.0467, 0.7219], ["Ta", 0.204, 0.679, 0.6523], ["Al", 0.565, 0.5652, 0.887], ["Al", 0.6494, 0.3671, 0.7337], ["Al", 0.9456, 0.8604, 0.8401], ["Al", 0.6136, 0.9892, 0.8061], ["Al", 0.557, 0.0664, 0.8898], ["O", 0.6354, 0.171, 0.6762], ["O", 0.0766, 0.3094, 0.8251], ["Al", 0.5243, 0.835, 0.6426], ["O", 0.1383, 0.652, 0.8088], ["O", 0.0506, 0.9921, 0.9638], ["O", 0.9266, 0.0108, 0.7297], ["O", 0.9559, 0.0011, 0.6242], ["O", 0.8077, 0.7056, 0.6326], ["Al", 0.8655, 0.6868, 0.7497], ["O", 0.2336, 0.4604, 0.7737], ["O", 0.4824, 0.6487, 0.8712], ["O", 0.5291, 0.9823, 0.6262], ["O", 0.9117, 0.2648, 0.6793], ["O", 0.3883, 0.2465, 0.6634], ["Al", 0.0273, 0.0475, 0.8824], ["Al", 0.7456, 0.5623, 0.8057], ["Al", 0.1977, 0.0642, 0.8251], ["O", 0.6895, 0.9383, 0.7782], ["O", 0.0062, 0.354, 0.9119], ["O", 0.6348, 0.7914, 0.624], ["Al", 0.039, 0.9665, 0.7127], ["O", 0.2132, 0.1101, 0.7106], ["Ta", 0.5222, 0.3159, 0.9312], ["O", 0.3491, 0.1901, 0.8104], ["O", 0.2557, 0.8345, 0.7577], ["O", 0.0004, 0.0223, 0.8194], ["O", 0.835, 0.7196, 0.9647], ["Al", 0.2623, 0.8244, 0.7939], ["O", 0.5879, 0.1404, 0.8045], ["O", 0.4767, 0.5143, 0.6822], ["O", 0.1423, 0.0288, 0.8597], ["O", 0.8617, 0.5906, 0.7791], ["O", 0.6803, 0.7428, 0.6755], ["O", 0.1226, 0.4976, 0.6709], ["Ta", 0.7396, 0.9193, 0.7405], ["O", 0.4625, 0.4013, 0.9051], ["Al", 0.8569, 0.7165, 0.887], ["O", 0.9479, 0.147, 0.8698], ["Al", 0.2437, 0.4518, 0.7372], ["O", 0.6183, 0.7842, 0.9615], ["Al", 0.1238, 0.7369, 0.8403], ["O", 0.5222, 0.2893, 0.7079], ["O", 0.726, 0.1449, 0.9076], ["Al", 0.943, 0.1404, 0.8322], ["Ta", 0.1681, 0.7241, 0.7259], ["O", 0.4792, 0.8861, 0.9155], ["O", 0.571, 0.0086, 0.9644], ["O", 0.4285, 0.7542, 0.6735], ["O", 0.3393, 0.7187, 0.964], ["Al", 0.5133, 0.6841, 0.694], ["Al", 0.1729, 0.6705, 0.9473], ["O", 0.124, 0.2857, 0.9621], ["Al", 0.1605, 0.1576, 0.9465], ["O", 0.2598, 0.6184, 0.7257], ["Al", 0.5022, 0.8423, 0.9483], ["O", 0.6989, 0.5475, 0.7345], ["O", 0.3236, 0.5784, 0.8232], ["Ta", 0.8277, 0.8993, 0.6518], ["O", 0.7074, 0.5479, 0.8714], ["O", 0.7177, 0.9907, 0.6575], ["O", 0.5553, 0.3359, 0.7661], ["O", 0.4249, 0.8618, 0.8077], ["Al", 0.9999, 0.3551, 0.6435], ["O", 0.8394, 0.2282, 0.625], ["Al", 0.6762, 0.1287, 0.6427], ["Ta", 0.3484, 0.2884, 0.699], ["O", 0.5969, 0.5826, 0.7903]]}, "definitions": "The barrier for holes is the channel's valence edge less the insulator's, and that for electrons is the insulator's conduction edge less the channel's. By our own rule, the glass's valence edge passes over one filled level for every 20 anions, which in oxides usually puts it 0.2 to 0.7 eV under the highest, and with nitrogen can put it further. Its conduction edge passes over up to as many empty levels that are spread over fewer than ten atoms.", "run_times": ["r²SCAN and HSE06 on the channel's crystal (4 atoms): 11 s on 16 vCPUs (Intel Xeon).", "melt, quench and vibrations of the glass with PET-MAD, 6 runs (119 atoms): 1,177 to 2,408 s each on 4 vCPUs (AMD EPYC, Intel Xeon).", "r²SCAN relaxation of the glass in the DFT code, 6 runs (119 atoms): 113 to 443 s each on 16 vCPUs (AMD EPYC, Intel Xeon).", "levels of the glass in the DFT code, once with HSE06 and twice with dielectric-dependent PBE0, 6 runs (119 atoms): 193 to 352 s each on 16 vCPUs (AMD EPYC, Intel Xeon).", "melt and quench of the insulator on the channel with PET-MAD, 10 runs (301 atoms): 743 to 2,340 s each on 16 vCPUs (AMD EPYC, Intel Xeon).", "r²SCAN relaxation of the stack in the DFT code, 10 runs (391 atoms): 323 to 954 s each on 16 vCPUs (AMD EPYC, Intel Xeon)."]}